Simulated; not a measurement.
{"formula": "Nd2Ti2O7", "space_group": "P2_1", "property": "relaxed structure and ground state", "method": {"name": "HSEsol", "program": "our DFT code", "in_general": "The crystal is relaxed with density functional theory in our DFT code, a plane-wave PAW code, using HSEsol, a hybrid of PBEsol with a quarter of exact exchange at short range, with spin. DFT starts from a learned potential's guess (PET-MAD or PET-OMat) where that lies near the starting structure, and from the starting structure too where the guess goes far. A few collinear magnetic orders are tried wherever a moment survives, and the relaxation keeps the starting symmetry unless such an order lowers it. All this is at 0 K, for perfectly ordered crystals, without zero-point energy, spin–orbit coupling, a Hubbard U or long-range dispersion forces. Here r²SCAN relaxes each crystal first and searches its magnetic orders. HSEsol then relaxes it again on a coarser k-mesh, and its energy is corrected to the usual mesh by the change that r²SCAN shows between the two. In HSE06, where we tested it, that leaves an error of about 2 meV per atom in an insulator, and up to 20 in a metal. Where both functionals give a crystal no moments and a gap of over 0.15 eV, and r²SCAN shows that the coarser mesh displaces its structure, that is corrected in the same way.", "caveats": ["Holding 4f in the core can leave false steps in formation energy against La and Lu, which keep it in the valence. We haven't measured them in HSEsol. A frozen 4f shell overstates the lanthanides' contraction. In our r²SCAN tests against measured cells, insulators' volumes were typically 2% too large with Pr or Nd and 1 to 2% too small with Dy to Tm, against 0.5% too large with Y, La or Lu.", "HSEsol keeps HSE06's screening length, which HSE06's authors chose partly by its agreement with 13 solids' measured band gaps, and this crystal may have been among them.", "Our PAW files hold the 4f electrons of Nd in the core, as those of a trivalent ion, so its 4f moments and levels are left out unless a method treats that shell by name."]}, "notes": ["Nd is calculated as trivalent, with its 4f electrons held in the core, so their moment and levels are left out. Its PAW file is pslibrary's, regenerated by Quantum ESPRESSO 7.5's atomic code with an added f projector that was set by agreement with VASP.", "Holding 4f in the core can leave false steps in formation energy against La and Lu, which keep it in the valence. We haven't measured them in HSEsol. A frozen 4f shell overstates the lanthanides' contraction. In our r²SCAN tests against measured cells, insulators' volumes were typically 2% too large with Pr or Nd and 1 to 2% too small with Dy to Tm, against 0.5% too large with Y, La or Lu."], "structure": {"cell": {"a": 7.6, "b": 5.427, "c": 12.961, "beta": 98.5}, "sites": [["Nd", "2a", 0.1453, 0, 0.0718], ["Nd", "2a", 0.2289, 0.5943, 0.4094], ["Nd", "2a", 0.2812, 0.1054, 0.6203], ["Nd", "2a", 0.3509, 0.5687, 0.8827], ["Ti", "2a", 0.0312, 0.5909, 0.6186], ["Ti", "2a", 0.0736, 0.068, 0.82], ["Ti", "2a", 0.4146, 0.5601, 0.1748], ["Ti", "2a", 0.4722, 0.0926, 0.3789], ["O", "2a", 0.0231, 0.9056, 0.6833], ["O", "2a", 0.0416, 0.3301, 0.5184], ["O", "2a", 0.0788, 0.8003, 0.9059], ["O", "2a", 0.1152, 0.3923, 0.7263], ["O", "2a", 0.1296, 0.2844, 0.9284], ["O", "2a", 0.1742, 0.659, 0.1961], ["O", "2a", 0.2231, 0.0395, 0.392], ["O", "2a", 0.2727, 0.6778, 0.5917], ["O", "2a", 0.3269, 0.002, 0.8059], ["O", "2a", 0.3741, 0.2773, 0.1117], ["O", "2a", 0.4092, 0.768, 0.059], ["O", "2a", 0.4335, 0.4102, 0.3184], ["O", "2a", 0.4682, 0.3309, 0.5202], ["O", "2a", 0.4976, 0.3974, 0.7294]], "relaxed_in": "HSEsol", "starting_structure": "a measured one from the Crystallography Open Database", "before_relaxation": {"space_group": "P2_1", "cell": {"a": 7.675, "b": 5.464, "c": 13.002, "beta": 98.52}, "sites": [["Nd", "2a", 0.1452, 0, 0.075], ["Nd", "2a", 0.2282, 0.5898, 0.4069], ["Nd", "2a", 0.2805, 0.0981, 0.6186], ["Nd", "2a", 0.3513, 0.5608, 0.887], ["Ti", "2a", 0.0334, 0.5855, 0.6184], ["Ti", "2a", 0.0757, 0.0625, 0.8209], ["Ti", "2a", 0.4148, 0.5558, 0.1749], ["Ti", "2a", 0.4702, 0.0869, 0.3793], ["O", "2a", 0.0253, 0.9017, 0.6845], ["O", "2a", 0.0409, 0.3184, 0.5204], ["O", "2a", 0.0774, 0.7931, 0.906], ["O", "2a", 0.1133, 0.3896, 0.7285], ["O", "2a", 0.1269, 0.2816, 0.9298], ["O", "2a", 0.1746, 0.6526, 0.1954], ["O", "2a", 0.2248, 0.0368, 0.3923], ["O", "2a", 0.2725, 0.6719, 0.5911], ["O", "2a", 0.326, 0.0028, 0.8067], ["O", "2a", 0.3756, 0.2769, 0.1078], ["O", "2a", 0.4073, 0.7676, 0.0586], ["O", "2a", 0.4338, 0.4062, 0.3188], ["O", "2a", 0.4694, 0.3203, 0.519], ["O", "2a", 0.4999, 0.3955, 0.7305]]}}, "values": {"volume_Å3_per_atom": 12.02, "density_g_per_cm3": 6.23, "formation_energy_eV_per_atom": -3.541, "band_gap_eV": 4.56, "least_direct_gap_eV": 4.56, "magnetic_order_without_4f_moments": "none"}, "measured": ["Measured at 293 K: a = 7.675 Å, b = 5.464 Å, c = 13.002 Å and β = 98.52° (Ishizawa et al., Acta Crystallographica E, 2013; COD 2237725). The relaxed volume is 1.9% smaller. In the measured cell, the relaxed fractional coordinates put every atom within 0.06 Å of its measured place."], "notes_on_the_results": {"notes": ["Relaxed Nd₂Ti₂O₇: space group P2_1, 44 atoms in the primitive cell, 12.02 Å³ per atom, 6.23 g/cm³", "Neighbours: Nd1 has 7 O at 2.30 to 2.44 Å. Nd2 has 9 O at 2.31 to 2.76 Å [1 more O at 3.02 Å]. Nd3 has 9 O (8 at 2.35 to 2.56 and 1 at 2.95 Å) [3 more O at 3.13 to 3.19 Å]. Nd4 has 8 O at 2.37 to 2.68 Å [1 more O at 3.23 Å]. Ti1, Ti2 and Ti3 have 6 O at 1.74 to 2.26 Å [TiO₆ octahedron, uneven bonds, angles 79 to 103°]. Ti4 has 6 O (5 at 1.80 to 1.97 and 1 at 2.25 Å) [TiO₆ octahedron, uneven bonds, angles 78 to 104°]. O1, O8, O9 and O12 have 2 Ti at 1.90 to 2.02 Å (137 to 157° apart) and 2 Nd at 2.31 to 2.55 Å. O2 and O13 have 2 Ti (1 at 1.93 to 1.94 and 1 at 2.20 to 2.25 Å) and 3 Nd at 2.40 to 2.70 Å. O3, O5 and O11 have 1 Ti at 1.83 to 1.87 Å and 3 Nd at 2.39 to 2.51 Å. O4 and O14 have 2 Ti (1 at 1.80 and 1 at 2.19 to 2.26 Å) (148° apart) and 2 Nd at 2.53 to 2.68 Å. O6 has 2 Ti at 1.93 and 1.96 Å (146° apart) and 2 Nd at 2.44 and 2.76 Å. O7 has 2 Ti at 1.94 and 1.95 Å (161° apart) and 3 Nd (1 at 2.43, 1 at 2.95 and 1 at 3.02 Å). O10 has 1 Ti at 1.74 Å and 2 Nd at 2.30 and 2.37 Å. The shortest Nd–Ti distance is 3.23 Å, Ti–Ti 3.65 Å and Nd–Nd 3.79 Å.", "Formation energy: −3.541 eV per atom, from double hcp Nd (space group P6_3/mmc), ω-Ti (space group P6/mmm, ferrimagnetic in the lowest state that our search found in HSEsol, unlike the real metal; HSEsol puts this form 27 meV per atom lower than hcp Ti) and O₂ molecules.", "Magnetism: no moments. Nd's 4f moment is left out, since its 4f electrons are held in the core.", "r²SCAN had relaxed the crystal to 12.40 Å³ per atom.", "Band gap (HSEsol): 4.56 eV, direct, at Γ. On this structure r²SCAN's gap is 3.44 eV, and direct."]}, "run_times": {"this_calculation": ["The learned potential PET-OMat, first guess at the structure, which DFT may not use (44 atoms): 14 s on 4 vCPUs (AMD EPYC).", "Our DFT code, r²SCAN single point, 3 runs (44 atoms): from 29 s (18 k-points, spin-polarised) to 97 s (80 k-points) on 16 vCPUs, summing to 2.6 min.", "Our DFT code, r²SCAN single point (44 atoms, 9 k-points): 16 s on 4 vCPUs (AMD EPYC).", "Our DFT code, r²SCAN relaxation (44 atoms, 18 k-points, 8 steps): 20 s on 16 vCPUs (AMD EPYC).", "Our DFT code, HSEsol relaxation (44 atoms, 9 k-points, 8 steps): 16 min on 16 vCPUs (AMD EPYC).", "Our DFT code, r²SCAN single point with band energies, 2 runs (44 atoms, 18 k-points): 12 s (bands at 5 k-points) and 42 s (bands at 72 k-points) on 16 vCPUs (AMD EPYC).", "Our DFT code, HSEsol single point (44 atoms, 12 k-points): 2.6 min on 16 vCPUs (AMD EPYC).", "Together these used 6.0 vCPU-hours."]}}